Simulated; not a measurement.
{"formula": "BaZn2Si2", "space_group": "I4/mmm", "property": "electric field gradients and quadrupole couplings", "method": {"name": "r²SCAN", "program": "dft", "known_error": "In our tests on 74 crystals, 83 quadrupole couplings of various elements lay typically 10% from the measured ones, and within 25% four times in five, though small ones can be far off."}, "notes": ["The gradients are for atoms at rest. Vzz is the tensor's principal value of largest size. A coupling is the size of eQVzz/h, for the isotope's tabulated quadrupole moment Q (Stone, IAEA, INDC(NDS)-0833, 2021)."], "caution": "Some of these results are doubtful; see the notes after them.", "values": {"sites": {"Ba": {"Vzz_1e21_V_per_m2": 5.83, "asymmetry": 0.0, "isotope": "137Ba", "quadrupole_coupling_size_MHz": 33.3, "highest_NQR_line_MHz": 16.6}, "Zn": {"Vzz_1e21_V_per_m2": -1.97, "asymmetry": 0.0, "Vzz_axis": "along c", "isotope": "67Zn", "quadrupole_coupling_size_MHz": 5.81, "highest_NQR_line_MHz": 1.74}, "Si": {"Vzz_1e21_V_per_m2": 1.98, "asymmetry": 0.0}}}, "structure": {"cell": {"a": 4.497, "c": 10.096}, "sites": [["Ba", "2a", 0, 0, 0], ["Zn", "4d", 0, 0.5, 0.25], ["Si", "4e", 0, 0, 0.3794]], "relaxed_in": "r²SCAN", "starting_structure": "a calculated one from the Materials Project"}, "ground_state": {"method": "r²SCAN", "program": "dft", "energy_above_hull_meV_per_atom": 0, "magnetic_order": "none"}, "notes_on_the_results": {"notes": ["At Ba and Si, a coarser mesh of k-points may change the gradient by up to a quarter, or by 0.04 × 10²¹ V/m² where it is small.", "The remaining notes are on the crystal's structure and ground state.", "Learned potentials relaxed some other structures of this formula and put them higher, and DFT didn't calculate them, so one may still be lower."]}, "run_times": {"this_property": ["r²SCAN single point with electric field gradients, 2 runs (5 atoms): 20 s (2,025 k-points) and 23 s (3,888 k-points) on 4 vCPUs (Intel Xeon)."]}}